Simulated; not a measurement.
{"formula": "Cs2RbSnSb2", "space_group": "Ibam", "property": "plasma frequency and Fermi velocity", "method": {"name": "r²SCAN+rVV10", "program": "The DFT code and BoltzTraP2 26.3.1", "known_error": "In our tests on 28 metals, its plasma frequencies missed the measured ones by 13% in the median and were mostly too high, most of all in the magnets Fe and FeSn, at 1.7 and 2.6 times the measured."}, "notes": ["BoltzTraP2 interpolated the bands from 485 irreducible k-points. The sums over the Fermi surface are at 300 K, without spin–orbit coupling. The plasma frequency is Drude's, unscreened. All electrons are taken to have one mean free path λ, which isn't calculated. Correlations that make electrons heavier are left out."], "structure": {"cell": {"a": 8.336, "b": 16.845, "c": 7.636}, "sites": [["Cs", "8j", 0.2412, 0.3272, 0], ["Rb", "4a", 0, 0, 0.25], ["Sn", "4b", 0.5, 0, 0.25], ["Sb", "8j", 0.1931, 0.5998, 0]], "relaxed_in": "r²SCAN+rVV10", "starting_structure": "a calculated one from the Alexandria database"}, "values": {"plasma_frequency_eV": 1.69, "rms_fermi_velocity_1e5_m_per_s": 3.7, "resistivity_times_mean_free_path_1e-16_ohm_m2": 66.7, "lowest_plasma_frequency_eV": 0.47, "highest_plasma_frequency_eV": 2.72, "resistivity_times_mean_free_path_along_best_axis_1e-16_ohm_m2": 27.1, "resistivity_times_mean_free_path_along_worst_axis_1e-16_ohm_m2": 866}, "ground_state": {"method": "r²SCAN+rVV10", "program": "dft", "energy_above_hull_meV_per_atom": 75, "magnetic_order": "none"}, "notes_on_the_results": {"notes": ["The plasma frequency is 2.72 eV along c, 0.97 along a and 0.47 along b, with a root mean square of 1.69. On their own k-mesh, these sums have 0.36 states per eV and atom at the Fermi level.", "The resistivity times λ is 27.1 × 10⁻¹⁶ Ω m² along c, 144 along a and 866 along b, with a harmonic mean of 66.7."]}, "run_times": {"this_property": ["r²SCAN+rVV10 single point with band energies, 7 runs (12 atoms, 96 k-points): from 20 s (bands at 30 k-points) to 96 s (bands at 320 k-points) on 16 vCPUs (Intel Xeon), summing to 6.0 min.", "BoltzTraP2, band interpolation and Boltzmann transport, 4 runs (12 atoms, 2 bands): from 2 s (30 irreducible k-points) to 3 s (485 irreducible k-points) on 4 vCPUs (AMD EPYC), summing to 11 s.", "Together these used 98 vCPU-minutes."]}}